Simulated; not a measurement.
{"formula": "Hf2TiO6", "space_group": "P4_2/mnm", "property": "orbital make-up of the electronic states", "method": {"name": "r²SCAN, with Löwdin's projections of the states", "program": "our DFT code", "known_error": "In our tests on 61 crystals, our DFT code and VASP agreed within 0.05 eV on a centre and 1 point on a share nine times in ten, but another choice of orbitals often changes a share by 10 to 60% of itself, and typically moves a centre by 0.1 eV, or by 0.3 for an early metal's d and 0.7 for a metal's p."}, "notes": ["Our DFT code projects the states on free atoms' orbitals, made orthogonal by Löwdin's method, and our own script averages over energy, so counts and shares are approximate.", "A shell's centre is the mean energy of the middle 80% of its filled states, over all its element's atoms, and its marks are the means around their 10% and 90% points. Its count includes its share of the bonds, so a formally empty shell has one too.", "What a shell has below the lowest energy that is counted, as in the 2s bands of N, O and F, is left out, so its count can be short.", "Energies are from the valence-band top, and states are counted down to −12 eV. A shell may have gaps between its marks, so its centre is a mean and needn't be a level. Weight in a distant band can pull a mark far out, and the centre too.", "The shares of the highest filled and the lowest empty state are means over any states that are degenerate with them. Those within 0.3 eV can differ, since a flatter band nearby can outweigh that state.", "The rest of the states lies in shells that aren't named, such as most elements' outer s, or in no orbital, as between the atoms. Most metals' empty p shells aren't projected on, so their neighbours' counts and shares take in part of that weight.", "These states are calculated without spin–orbit coupling, which would split Hf 5d.", "The remaining notes are on the crystal's structure and ground state.", "In a wide-gap oxide of Ti, V, Nb, Ta, Mo or W, the gap in r²SCAN is typically 0 to 15% below the measured edge of absorption, by our tests."], "structure": {"cell": {"a": 4.756, "c": 9.4}, "sites": [["Hf", "4e", 0, 0, 0.3329], ["Ti", "2a", 0, 0, 0], ["O", "4f", 0.2956, 0.2956, 0], ["O", "8j", 0.3089, 0.3089, 0.3411]], "relaxed_in": "r²SCAN", "starting_structure": "a calculated one from the Alexandria database"}, "values": {"filled_shells": {"Hf 5d": {"electrons_per_atom": 1.6, "centre_eV": -3.53, "lower_mark_eV": -4.8, "upper_mark_eV": -1.5}, "Ti 3d": {"electrons_per_atom": 1.9, "centre_eV": -3.49, "lower_mark_eV": -4.7, "upper_mark_eV": -1.7}, "O 2p": {"electrons_per_atom": 4.9, "centre_eV": -2.53, "lower_mark_eV": -4.5, "upper_mark_eV": -0.9}}, "shares_within_0.3_eV_of_the_valence_band_top_percent": {"O 2p": 98, "Hf 5d": 1, "the rest": 1}, "shares_within_0.3_eV_of_the_conduction_band_bottom_percent": {"Ti 3d": 80, "O 2p": 10, "Hf 5d": 8, "the rest": 2}, "shares_of_the_highest_filled_state_percent": {"O 2p": 99, "Hf 5d": 1}, "shares_of_the_lowest_empty_state_percent": {"Ti 3d": 79, "Hf 5d": 15, "O 2p": 5, "the rest": 1}}, "ground_state": {"method": "r²SCAN", "program": "our DFT code", "energy_above_hull_meV_per_atom": 50, "magnetic_order": "none"}, "run_times": {"this_property": ["Our DFT code, r²SCAN single point with density of states (18 atoms, 108 k-points, 864-point k-mesh for the density of states): 18 s on 16 vCPUs (AMD EPYC)."]}}